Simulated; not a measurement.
{"formula": "SrTh(PO4)2", "space_group": "C2", "property": "band gap", "method": {"name": "HSE06, without phonons or spin–orbit coupling, but for the values that name the coupling", "program": "dft"}, "notes": ["The change that spin–orbit coupling makes to the gap is from HSE06 made self-consistent with it.", "Coordinates of k are in the reciprocal axes of the conventional cell."], "values": {"band_gap_eV": 7.02, "gap_type": "indirect", "valence_top_at": "zone-boundary point k = (1, 0, 0)", "conduction_bottom_at": "Γ", "least_direct_gap_eV": 7.05, "least_direct_gap_at": "zone-boundary point k = (1, 0, 0)", "band_gap_with_spin_orbit_eV": 7.04, "least_direct_gap_with_spin_orbit_eV": 7.07}, "structure": {"cell": {"a": 7.742, "b": 5.134, "c": 8.313, "beta": 91.01}, "sites": [["Sr", "2a", 0, 0, 0], ["Th", "2b", 0, 0.0127, 0.5], ["P", "4c", 0.1089, 0.451, 0.2561], ["O", "4c", 0.0515, 0.2715, 0.7323], ["O", "4c", 0.0594, 0.7394, 0.2776], ["O", "4c", 0.1963, 0.4005, 0.0986], ["O", "4c", 0.2165, 0.3645, 0.4095]], "relaxed_in": "r²SCAN", "starting_structure": "a calculated one from the Open Quantum Materials Database"}, "ground_state": {"method": "r²SCAN", "program": "dft", "energy_above_hull_meV_per_atom": 0, "band_gap_eV": 5.41, "band_gap_with_spin_orbit_eV": 5.33, "magnetic_order": "none"}, "notes_on_the_results": {"on_the_method": {"known_error": "In our tests on 19 crystals other than halides to which it gave over 6 eV, HSE06 missed the measured gap, mostly an edge of absorption, by 0.65 eV on average, and was usually too narrow."}}, "run_times": {"this_property": ["HSE06 single point with band energies, 2 runs (12 atoms, bands at 2 k-points): 12 s (32 k-points) and 18 s (30 k-points) on 16 vCPUs (Intel Xeon).", "HSE06+SOC single point with band energies (12 atoms, 30 k-points, bands at 2 k-points): 1.9 min on 16 vCPUs (Intel Xeon).", "Together these used 39 vCPU-minutes."]}}